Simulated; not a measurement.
{"formula": "La2CuSe4", "space_group": "P2_1/m", "property": "orbital make-up of the electronic states", "method": {"name": "r²SCAN+rVV10, with Löwdin's projections of the states", "program": "our DFT code", "known_error": "In our tests on 61 crystals, our DFT code and VASP agreed within 0.05 eV on a centre and 1 point on a share nine times in ten, but another choice of orbitals often changes a share by 10 to 60% of itself, and typically moves a centre by 0.1 eV, or by 0.3 for an early metal's d and 0.7 for a metal's p."}, "notes": ["Our DFT code projects the states on free atoms' orbitals, made orthogonal by Löwdin's method, and our own script averages over energy, so counts and shares are approximate.", "A shell's centre is the mean energy of the middle 80% of its filled states, over all its element's atoms, and its marks are the means around their 10% and 90% points. Its count includes its share of the bonds, so a formally empty shell has one too.", "Energies are from the Fermi level, and states are counted down to −12 eV, or −17 for La 5d and Se 4p. A shell may have gaps between its marks, so its centre is a mean and needn't be a level. Weight in a distant band can pull a mark far out, and the centre too.", "Densities of states are of both spins, and are converged to about 5%, except beside narrow peaks and in dips. Those at the Fermi level are averaged over about 0.1 eV, so beside a steep edge they take in its tail.", "The rest of the states lies in shells that aren't named, such as most elements' outer s, or in no orbital, as between the atoms. Most metals' empty p shells aren't projected on, so their neighbours' counts and shares take in part of that weight.", "The d shell of La is wide enough to take in part of the neighbours' states, so its weight in the filled states and at the Fermi level can be too high.", "The f shell of La is empty in the free atom, so its count is mixed in from other states, and its weight in the filled states and at the Fermi level depends much on the projection.", "These states are calculated without spin–orbit coupling, which would split Se 4p."], "values": {"filled_shells": {"La 5d": {"electrons_per_atom": 1.8, "centre_eV": null, "lower_mark_eV": null, "upper_mark_eV": -1.7}, "La 4f": {"electrons_per_atom": 0.2, "centre_eV": -2.23, "lower_mark_eV": -4.1, "upper_mark_eV": -1.0}, "Cu 3d": {"electrons_per_atom": 9.7, "centre_eV": -2.86, "lower_mark_eV": -4.2, "upper_mark_eV": -1.5}, "Se 4p": {"electrons_per_atom": 4.6, "centre_eV": -3.32, "lower_mark_eV": -5.1, "upper_mark_eV": -1.5}}, "states_at_the_fermi_level_per_eV_per_atom": 0.076, "mean_states_per_eV_per_atom_in_ranges_from_the_fermi_level": {"−1.5 to 0 eV": 0.33, "−0.3 to 0 eV": 0.083, "0 to 0.3 eV": 0.078, "0 to 1.5 eV": 0.2}, "shares_at_the_fermi_level_percent": {"Se 4p": 70, "Cu 3d": 11, "La 4f": 6, "La 5d": 6, "the rest": 7}, "states_at_the_fermi_level_per_eV_per_atom_of_its_element": {"La 5d": 0.015, "La 4f": 0.017, "Cu 3d": 0.06, "Se 4p": 0.093}}, "structure": {"cell": {"a": 7.109, "b": 5.971, "c": 8.48, "beta": 107.3}, "sites": [["La", "2e", 0.2302, 0.25, 0.4306], ["La", "2e", 0.2404, 0.25, 0.9368], ["Cu", "2e", 0.7544, 0.25, 0.8126], ["Se", "2e", 0.9193, 0.25, 0.1017], ["Se", "2e", 0.9265, 0.25, 0.6101], ["Se", "4f", 0.4875, 0.5097, 0.7425]], "relaxed_in": "r²SCAN+rVV10", "starting_structure": "a calculated one from the Alexandria database"}, "ground_state": {"method": "r²SCAN+rVV10", "program": "our DFT code", "energy_above_hull_meV_per_atom": 8, "magnetic_order": "none"}, "notes_on_the_results": {"notes": ["Part of La 5d lies far down, among the s bands, which pull its lower mark down to −11.7 eV, and can pull its centre too, which comes out at −4.09 eV, so neither is given as a value.", "Within 1.5 eV of the Fermi level the density of states, per eV and atom and averaged over about 0.1 eV, is highest (1.12) at −1.45 eV. Within 1.5 eV of the Fermi level it is lowest (0.076) at the Fermi level."]}, "run_times": {"this_property": ["Our DFT code, r²SCAN+rVV10 single point with density of states (14 atoms, 180 k-points, 880-point k-mesh for the density of states): 68 s on 16 vCPUs (AMD EPYC)."]}}